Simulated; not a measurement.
{"formula": "Ac2TiP2N6", "space_group": "R-3m", "property": "refractive index and optical absorption", "method": {"name": "r²SCAN by independent particles, moved to HSE06's gap, without excitons, local fields, phonons or spin–orbit coupling", "program": "dft", "known_error": "In our tests on 54 crystals with direct gaps over 1.2 eV, it missed the refractive index measured below the gap by 3% on average, while Abbe numbers were about a quarter too high, and absorption near the edge was often only half the measured."}, "notes": ["The onsets share the error of HSE06's gap. In our tests on 150 semiconductors to which it gave 1 to 4 eV, HSE06 missed the measured gap by 0.3 eV on average, and was up to about 1 eV too narrow in ionic ones.", "Coordinates of k are in the reciprocal axes of the conventional cell.", "The remaining notes are on the crystal's structure and ground state.", "The gap in r²SCAN is typically 20 to 30% too narrow, by our tests."], "structure": {"cell": {"a": 5.593, "c": 16.028}, "sites": [["Ac", "6c", 0, 0, 0.2346], ["Ti", "3a", 0, 0, 0], ["P", "6c", 0, 0, 0.4342], ["N", "18h", 0.1624, 0.8376, 0.5904]], "relaxed_in": "r²SCAN", "starting_structure": "a calculated one from the Alexandria database"}, "values": {"refractive_index_at_long_wavelengths": 2.68, "electronic_permittivity": 7.16, "refractive_index_at_589_nm": 2.88, "refractive_index_at_589_nm_by_polarisation": {"across c": 2.91, "along c": 2.82}, "birefringence_at_long_wavelengths": 0.116, "birefringence_at_589_nm": 0.088, "abbe_number": null, "onset_of_direct_absorption_at_1_per_μm_eV": 2.41, "onset_above_band_gap_eV": 0.3, "onset_of_direct_absorption_at_10_per_μm_eV": 3.17, "direct_absorption_at_589_nm_per_μm": 0, "efficiency_of_an_ideal_solar_cell_0.5_μm_thick_by_direct_absorption_percent": 11.5}, "ground_state": {"method": "r²SCAN", "program": "dft", "energy_above_hull_meV_per_atom": 25, "magnetic_order": "none"}, "notes_on_the_results": {"notes": ["Every transition is moved up by 0.89 eV, which makes the least direct gap 2.30 eV, as in HSE06. The band gap in HSE06 is 2.11 eV, and without phonons nothing is absorbed between the two.", "The transition across r²SCAN's least direct gap, at the zone-boundary point k = (0, 0, 1.5), is weak: its Kane energy 2|p|²/m is 0.43 eV, as a mean over polarisations (0.00 across c and 1.3 along c). The first transition at that point whose mean Kane energy is 1 eV or more lies 1.36 eV higher.", "Some polarisation reaches 1 per μm at 2.32 eV, and at 2.91 eV all of them do, a spread of 0.59 eV. By axis, it is first reached at 2.91 eV across c and 2.32 eV along c.", "Up to 9 eV, the mean ε₂, smoothed by 0.1 eV, has peaks of 8.2 at 4.1 eV, 6.7 at 5.8 eV, 7.3 at 7.1 eV and 7.3 at 8.7 eV.", "The mean index rises by 0.1913 from 656 to 486 nm, for an Abbe number of 9.8, which doesn't count, since the crystal absorbs at or near those wavelengths.", "Sunlight (AM1.5G) offers 12.2 mA/cm² above the band gap of 2.11 eV, of which a film 500 nm thick on a mirror, with no reflection at its front, absorbs 6.9 by direct transitions. With only the radiative loss of a perfect absorber with that gap, a film's efficiency would be 11.5%."]}, "run_times": {"this_property": ["HSE06 single point with band energies (11 atoms, 100 k-points, bands at 2 k-points): 39 s on 16 vCPUs (Intel Xeon).", "r²SCAN single point with independent-particle optics, 2 runs (11 atoms, 5×5×5 k-mesh): 11 s (1 k-point for the optics, 44 empty bands) and 11 min (62 empty bands, k·p interpolation between the k-points) on 4 vCPUs (Intel Xeon).", "Together these used 54 vCPU-minutes."]}}